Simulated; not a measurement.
{"formula": "K2FeGe3Se8", "space_group": "P2_1", "property": "a calculation that gave no result", "of": "relaxed structure and ground state", "method": {"name": "r²SCAN", "program": "ABINIT 10.8.3", "in_general": "The crystal is relaxed with density functional theory in ABINIT, a plane-wave PAW code, using r²SCAN, a meta-GGA functional, with spin. DFT starts from a learned potential's guess (PET-MAD or PET-OMat) where that lies near the starting structure, and from the starting structure too where the guess goes far. A few collinear magnetic orders are tried wherever a moment survives, and the relaxation keeps the starting symmetry unless such an order lowers it. All this is at 0 K, for perfectly ordered crystals, without zero-point energy, spin–orbit coupling, a Hubbard U or long-range dispersion forces. ABINIT's PAW files are the JTH set, which was made with PBE."}, "notes": ["Its times may leave out other runs that it had begun."], "structure": {"relaxed_in": null, "starting_structure": "a calculated one from the Materials Project", "before_relaxation": {"space_group": "P2_1", "cell": {"a": 7.582, "b": 12.625, "c": 17.846, "beta": 95.96}, "sites": [["K", "2a", 0.2229, 0, 0.0796], ["K", "2a", 0.2371, 0.6272, 0.5769], ["K", "2a", 0.2416, 0.6771, 0.2055], ["K", "2a", 0.258, 0.961, 0.6949], ["Fe", "2a", 0.0072, 0.3177, 0.0915], ["Fe", "2a", 0.4475, 0.8212, 0.3933], ["Ge", "2a", 0.0466, 0.2978, 0.5969], ["Ge", "2a", 0.2521, 0.2724, 0.9267], ["Ge", "2a", 0.2663, 0.2475, 0.2649], ["Ge", "2a", 0.2718, 0.3609, 0.4273], ["Ge", "2a", 0.3112, 0.3852, 0.7688], ["Ge", "2a", 0.4876, 0.8374, 0.8935], ["Se", "2a", 0.0084, 0.8927, 0.5247], ["Se", "2a", 0.0278, 0.1772, 0.1863], ["Se", "2a", 0.0289, 0.7333, 0.034], ["Se", "2a", 0.0569, 0.4449, 0.6875], ["Se", "2a", 0.2132, 0.6924, 0.3937], ["Se", "2a", 0.2235, 0.943, 0.8922], ["Se", "2a", 0.2246, 0.4322, 0.2998], ["Se", "2a", 0.2452, 0.4403, 0.0973], ["Se", "2a", 0.2774, 0.1991, 0.8014], ["Se", "2a", 0.2897, 0.4571, 0.894], ["Se", "2a", 0.2993, 0.1762, 0.3925], ["Se", "2a", 0.3161, 0.1976, 0.6], ["Se", "2a", 0.4106, 0.922, 0.2736], ["Se", "2a", 0.4441, 0.7281, 0.7779], ["Se", "2a", 0.4829, 0.9402, 0.5033], ["Se", "2a", 0.4987, 0.2022, 0.0069]]}}, "notes_on_the_results": {"notes": ["It was stopped before it finished."]}, "run_times": {"this_calculation": ["The learned potential PET-OMat, first guess at the structure, which DFT may not use (56 atoms): 21 s on 4 vCPUs (AMD EPYC).", "ABINIT, r²SCAN single point, 2 runs (56 atoms, 4 k-points, spin-polarised, light settings): 1.9 h each on 16 vCPUs.", "The learned potential PET-OMat, finite-difference Hessian to precondition DFT's relaxation, 2 runs (56 atoms): 24 to 27 s each on 4 vCPUs (Intel Xeon).", "ABINIT, r²SCAN relaxation, unfinished, 2 runs (56 atoms, spin-polarised): 8.0 h (8 k-points) and 8.0 h (4 k-points) on 32 vCPUs.", "Together these used 574 vCPU-hours."]}}